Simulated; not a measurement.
{"formula": "Y4N2Te2S", "space_group": "C2/m", "property": "refractive index and optical absorption", "method": {"name": "r²SCAN by independent particles, moved to HSE06's gap, without excitons, local fields, phonons or spin–orbit coupling", "program": "dft", "known_error": "In our tests on 54 crystals with direct gaps over 1.2 eV, it missed the refractive index measured below the gap by 3% on average, while Abbe numbers were about a quarter too high, and absorption near the edge was often only half the measured."}, "notes": ["If p, d or f levels of Te form a band edge, spin–orbit coupling mixes them, which can brighten a weak or forbidden transition, though not one that parity forbids, and can shrink the spread between polarisations.", "The onsets share the error of HSE06's gap. In our tests on 150 semiconductors to which it gave 1 to 4 eV, HSE06 missed the measured gap by 0.3 eV on average, and was up to about 1 eV too narrow in ionic ones.", "Coordinates of k are in the reciprocal axes of the conventional cell."], "caution": "Some of these results are doubtful; see the notes after them.", "values": {"refractive_index_at_long_wavelengths": 2.61, "electronic_permittivity": 6.83, "refractive_index_at_589_nm": 2.91, "refractive_index_at_589_nm_by_polarisation": {"at 60° from c": 2.72, "at 18° from a": 3.0, "along b": 3.01}, "birefringence_at_long_wavelengths": 0.133, "birefringence_at_589_nm": 0.287, "abbe_number": null, "onset_of_direct_absorption_at_1_per_μm_eV": 1.8, "onset_above_band_gap_eV": 0.23, "onset_of_direct_absorption_at_10_per_μm_eV": 3.17, "direct_absorption_at_589_nm_per_μm": 2.4, "efficiency_of_an_ideal_solar_cell_0.5_μm_thick_by_direct_absorption_percent": 21.2}, "structure": {"cell": {"a": 13.88, "b": 4.023, "c": 10.491, "beta": 131.75}, "sites": [["Y", "4i", 0.2406, 0, 0.3623], ["Y", "4i", 0.4493, 0, 0.1405], ["N", "4i", 0.3482, 0, 0.6412], ["Te", "4i", 0.1548, 0, 0.7596], ["S", "2a", 0, 0, 0]], "relaxed_in": "r²SCAN", "starting_structure": "a calculated one, made by putting other elements into a structure from the Materials Project or the Crystallography Open Database and relaxing it with the learned potential PET-OMat"}, "ground_state": {"method": "r²SCAN", "program": "dft", "energy_above_hull_meV_per_atom": 2, "magnetic_order": "none"}, "notes_on_the_results": {"notes": ["Every transition is moved up by 0.42 eV, which makes the least direct gap 1.78 eV, as in HSE06. The band gap in HSE06 is 1.58 eV, and without phonons nothing is absorbed between the two.", "The transition across r²SCAN's least direct gap, at a point near k = (0.33, 0, −0.67), is weak: its Kane energy 2|p|²/m is 0.26 eV, as a mean over polarisations. The first transition at that point whose mean Kane energy is 1 eV or more lies 1.30 eV higher.", "Some polarisation reaches 1 per μm at 1.78 eV, and at 3.16 eV all of them do, a spread of 1.38 eV. The first polarisation lies along b and the last at 64° from a, 90° apart.", "Up to 9 eV, the mean ε₂, smoothed, has peaks of 1.2 at 2.3 eV and 9.7 at 5.2 eV.", "Light of 589 nm lies above the direct gap, so the index there is the real part of a complex one, which we haven't tested and which can change fast with the wavelength. The mean index rises by 0.0237 from 656 to 486 nm, for an Abbe number of 80.5, which doesn't count, since the crystal absorbs at or near those wavelengths.", "Sunlight (AM1.5G) offers 26.3 mA/cm² above the band gap of 1.58 eV, of which a film 500 nm thick on a mirror, with no reflection at its front, absorbs 18.1 by direct transitions. With only the radiative loss of a perfect absorber with that gap, a film's efficiency would be 21.2%.", "Spin–orbit coupling, which is left out, narrows the least direct gap by 0.05 eV, and may move the onsets by as much.", "The remaining notes are on the crystal's structure and ground state.", "Without spin–orbit coupling, a narrow gap in r²SCAN of a compound of Sb, Te, Hg or Tl can be too wide as well as too narrow."]}, "run_times": {"this_property": ["HSE06 single point with band energies (9 atoms, 81 k-points, bands at 8 k-points): 29 s on 16 vCPUs (AMD EPYC).", "r²SCAN single point with independent-particle optics, 2 runs (9 atoms, 81 k-points): 20 s (1 k-point for the optics, 34 empty bands) and 9.5 min (61 empty bands) on 4 vCPUs (AMD EPYC).", "Together these used 47 vCPU-minutes."]}}